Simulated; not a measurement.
{"material": "amorphous La₀.₇B₀.₃O₁.₅ on GaN", "family": "amorphous insulators on GaN and silicon carbide", "design": {"channel": "GaN", "host": "La", "guest": "B", "share": 0.3, "nitrogen": 0}, "what": "one periodic stack of amorphous La₀.₇B₀.₃O₁.₅ and GaN(0001), with two interfaces", "formula": "Ga120La28B12H18N120O69", "method": "Quenched from the melt with the learned potential PET-MAD, and partly relaxed in r²SCAN with the channel's inner planes held. The barriers use this stack's line-up, HSE06 edges for the channel, and dielectric-dependent PBE0 edges for the vibrating glass. The channel is two mirrored halves, whose backs are capped with hydrogen and face each other across a gap.", "check_against_measurements": {"summary": "Barriers for holes were compared with 18 photoemission values from three groups, mostly of simple oxides on GaN. A change of insulator within one group's values was 0.63 eV off, against 1.03 eV for predicting no change, but among the metal oxides alone it was hardly better than predicting no change. Barriers for electrons failed the same check (1.6 eV off, no better than no change), and oxynitrides, the interface's own dipole and the other properties are unchecked.", "properties": {"barrier for holes": {"bar": "missed, with an error in a change of 0.63 eV, where 0.5 was allowed and predicting no change gives 1.03", "least_change_taken_as_resolved": "0.65 eV"}}, "failed": {"barrier for electrons": "an error in a change of 1.63 eV, against a bar of 0.50 and 1.60 for predicting no change"}}, "known_limit": "Against 12 measured cases on GaN and SiC, ten of this method's conduction edges were within about 0.8 eV, as often high as low. MgO's was about 3 eV too low, and that of an oxide of Al and Ti 1.5 eV too high. So a change in the barrier for electrons between insulators was no better than predicting none.", "caveats": ["By our own rule, a cell is partly crystallised if its cations' strongest Bragg peak is over half a perfect crystal's. Glassy ones have 0.15 to 0.4 of it, and some lie between.", "The hybrid's gaps of these glasses can miss those of real films by about 2 eV either way. Silica's is 9.9 eV against a measured 8.9 (Afanas'ev and Stesmans, 2000), and MgO's barriers on GaN are 2.3 eV for holes and 0.1 for electrons, against a measured 1.2 and 2.8 (Supardan and colleagues, 2019)."], "against_photoemission": "This very pair wasn't compared. In the check's La₂O₃ on GaN, the barrier for holes is 0.97 eV below one group's measured value. This design may miss by another amount.", "quench_ps": 13.8, "partly_crystallised": false, "strongest_bragg_peak_of_the_cations": 0.21, "barriers_ev": {"electrons": 1.487, "holes": 1.361}, "r2scan_gap_at_one_k_point_ev": 2.388, "largest_force_left_ev_angstrom": 0.28, "structure_from_learned_potential": {"lattice_angstrom": [[9.567, 5.524, 0.0], [-9.567, 5.524, 0.0], [0.0, 0.0, 46.768]], "sites_fractional": [["Ga", 0.0038, 0.5005, 0.5989], ["Ga", 0.1663, 0.8306, 0.5962], ["Ga", 0.0003, 0.9982, 0.6031], ["Ga", 0.1663, 0.3374, 0.6018], ["Ga", 0.3404, 0.6705, 0.5954], ["Ga", 0.3338, 0.1656, 0.5984], ["Ga", 0.4948, 0.4964, 0.6009], ["Ga", 0.6665, 0.8313, 0.5974], ["Ga", 0.5013, 0.0004, 0.5983], ["Ga", 0.6648, 0.332, 0.6034], ["Ga", 0.8301, 0.6621, 0.6025], ["Ga", 0.8345, 0.1659, 0.6021], ["N", 0.1701, 0.6669, 0.5848], ["N", 0.334, 0.9997, 0.5844], ["N", 0.1659, 0.1669, 0.588], ["N", 0.3317, 0.4983, 0.5853], ["N", 0.5052, 0.8395, 0.584], ["N", 0.501, 0.3316, 0.587], ["N", 0.6653, 0.6623, 0.5867], ["N", 0.836, 0.9999, 0.5873], ["N", 0.6682, 0.1682, 0.5876], ["N", 0.8319, 0.4974, 0.5876], ["N", 0.997, 0.8304, 0.5873], ["N", 0.9985, 0.3303, 0.5864], ["Ga", 0.1665, 0.6661, 0.5433], ["Ga", 0.3339, 0.0005, 0.5433], ["Ga", 0.1659, 0.1667, 0.5453], ["Ga", 0.333, 0.4983, 0.5441], ["Ga", 0.5011, 0.8349, 0.5429], ["Ga", 0.5011, 0.3334, 0.5449], ["Ga", 0.6666, 0.6652, 0.5448], ["Ga", 0.8346, 0.001, 0.5451], ["Ga", 0.6678, 0.168, 0.5452], ["Ga", 0.8324, 0.4995, 0.5454], ["Ga", 0.9981, 0.833, 0.5449], ["Ga", 0.9999, 0.3324, 0.5448], ["N", 0.0, 0.5, 0.5307], ["N", 0.1667, 0.8333, 0.5307], ["N", 0.0, 0.0, 0.5307], ["N", 0.1667, 0.3333, 0.5307], ["N", 0.3333, 0.6667, 0.5307], ["N", 0.3333, 0.1667, 0.5307], ["N", 0.5, 0.5, 0.5307], ["N", 0.6667, 0.8333, 0.5307], ["N", 0.5, 0.0, 0.5307], ["N", 0.6667, 0.3333, 0.5307], ["N", 0.8333, 0.6667, 0.5307], ["N", 0.8333, 0.1667, 0.5307], ["Ga", 0.0, 0.5, 0.4889], ["Ga", 0.1667, 0.8333, 0.4889], ["Ga", 0.0, 0.0, 0.4889], ["Ga", 0.1667, 0.3333, 0.4889], ["Ga", 0.3333, 0.6667, 0.4889], ["Ga", 0.3333, 0.1667, 0.4889], ["Ga", 0.5, 0.5, 0.4889], ["Ga", 0.6667, 0.8333, 0.4889], ["Ga", 0.5, 0.0, 0.4889], ["Ga", 0.6667, 0.3333, 0.4889], ["Ga", 0.8333, 0.6667, 0.4889], ["Ga", 0.8333, 0.1667, 0.4889], ["N", 0.1667, 0.6667, 0.4752], ["N", 0.3333, 1.0, 0.4752], ["N", 0.1667, 0.1667, 0.4752], ["N", 0.3333, 0.5, 0.4752], ["N", 0.5, 0.8333, 0.4752], ["N", 0.5, 0.3333, 0.4752], ["N", 0.6667, 0.6667, 0.4752], ["N", 0.8333, 1.0, 0.4752], ["N", 0.6667, 0.1667, 0.4752], ["N", 0.8333, 0.5, 0.4752], ["N", 0.0, 0.8333, 0.4752], ["N", 1.0, 0.3333, 0.4752], ["Ga", 0.1667, 0.6667, 0.4333], ["Ga", 0.3333, 1.0, 0.4333], ["Ga", 0.1667, 0.1667, 0.4333], ["Ga", 0.3333, 0.5, 0.4333], ["Ga", 0.5, 0.8333, 0.4333], ["Ga", 0.5, 0.3333, 0.4333], ["Ga", 0.6667, 0.6667, 0.4333], ["Ga", 0.8333, 1.0, 0.4333], ["Ga", 0.6667, 0.1667, 0.4333], ["Ga", 0.8333, 0.5, 0.4333], ["Ga", 0.0, 0.8333, 0.4333], ["Ga", 1.0, 0.3333, 0.4333], ["N", 0.0, 0.5, 0.4196], ["N", 0.1667, 0.8333, 0.4196], ["N", 0.0, 0.0, 0.4196], ["N", 0.1667, 0.3333, 0.4196], ["N", 0.3333, 0.6667, 0.4196], ["N", 0.3333, 0.1667, 0.4196], ["N", 0.5, 0.5, 0.4196], ["N", 0.6667, 0.8333, 0.4196], ["N", 0.5, 0.0, 0.4196], ["N", 0.6667, 0.3333, 0.4196], ["N", 0.8333, 0.6667, 0.4196], ["N", 0.8333, 0.1667, 0.4196], ["Ga", 0.0, 0.5, 0.3778], ["Ga", 0.1667, 0.8333, 0.3778], ["Ga", 0.0, 0.0, 0.3778], ["Ga", 0.1667, 0.3333, 0.3778], ["Ga", 0.3333, 0.6667, 0.3778], ["Ga", 0.3333, 0.1667, 0.3778], ["Ga", 0.5, 0.5, 0.3778], ["Ga", 0.6667, 0.8333, 0.3778], ["Ga", 0.5, 0.0, 0.3778], ["Ga", 0.6667, 0.3333, 0.3778], ["Ga", 0.8333, 0.6667, 0.3778], ["Ga", 0.8333, 0.1667, 0.3778], ["N", 0.1667, 0.6667, 0.3641], ["N", 0.3333, 1.0, 0.3641], ["N", 0.1667, 0.1667, 0.3641], ["N", 0.3333, 0.5, 0.3641], ["N", 0.5, 0.8333, 0.3641], ["N", 0.5, 0.3333, 0.3641], ["N", 0.6667, 0.6667, 0.3641], ["N", 0.8333, 1.0, 0.3641], ["N", 0.6667, 0.1667, 0.3641], ["N", 0.8333, 0.5, 0.3641], ["N", 0.0, 0.8333, 0.3641], ["N", 1.0, 0.3333, 0.3641], ["H", 0.3333, 1.0, 0.3423], ["H", 0.1667, 0.1667, 0.3423], ["H", 0.3333, 0.5, 0.3423], ["H", 0.5, 0.8333, 0.3423], ["H", 0.6667, 0.6667, 0.3423], ["H", 0.6667, 0.1667, 0.3423], ["H", 0.8333, 0.5, 0.3423], ["H", 0.0, 0.8333, 0.3423], ["H", 1.0, 0.3333, 0.3423], ["Ga", 0.9998, 0.4967, 0.0002], ["Ga", 0.1583, 0.8247, 0.9994], ["Ga", 0.9961, 0.9911, 0.9978], ["Ga", 0.1703, 0.3339, 0.0025], ["Ga", 0.3302, 0.6688, 0.9996], ["Ga", 0.3416, 0.1631, 0.9976], ["Ga", 0.4927, 0.5017, 0.0003], ["Ga", 0.6651, 0.8294, 0.9999], ["Ga", 0.5094, 0.9953, 0.0004], ["Ga", 0.6715, 0.3261, 0.0009], ["Ga", 0.8236, 0.6555, 0.0001], ["Ga", 0.8385, 0.1647, 0.0012], ["N", 0.1622, 0.6629, 0.0139], ["N", 0.3357, 0.9932, 0.0114], ["N", 0.1694, 0.1619, 0.0112], ["N", 0.3298, 0.5023, 0.0148], ["N", 0.4998, 0.8283, 0.0146], ["N", 0.503, 0.334, 0.0123], ["N", 0.6622, 0.6635, 0.0139], ["N", 0.8339, 0.9961, 0.0129], ["N", 0.6704, 0.1607, 0.0146], ["N", 0.8342, 0.4952, 0.0139], ["N", 0.9932, 0.8262, 0.0134], ["N", 0.0016, 0.3312, 0.0152], ["Ga", 0.1662, 0.6661, 0.0555], ["Ga", 0.3337, 0.9989, 0.0546], ["Ga", 0.167, 0.1652, 0.0547], ["Ga", 0.3333, 0.5011, 0.0561], ["Ga", 0.5, 0.8325, 0.0558], ["Ga", 0.5003, 0.3336, 0.0548], ["Ga", 0.6662, 0.6665, 0.0555], ["Ga", 0.8336, 0.9992, 0.0552], ["Ga", 0.6672, 0.1658, 0.0561], ["Ga", 0.834, 0.4998, 0.0556], ["Ga", 0.9991, 0.8324, 0.0551], ["Ga", 0.0001, 0.3335, 0.0563], ["N", 0.0, 0.5, 0.0692], ["N", 0.1667, 0.8333, 0.0692], ["N", 0.0, 0.0, 0.0692], ["N", 0.1667, 0.3333, 0.0692], ["N", 0.3333, 0.6667, 0.0692], ["N", 0.3333, 0.1667, 0.0692], ["N", 0.5, 0.5, 0.0692], ["N", 0.6667, 0.8333, 0.0692], ["N", 0.5, 0.0, 0.0692], ["N", 0.6667, 0.3333, 0.0692], ["N", 0.8333, 0.6667, 0.0692], ["N", 0.8333, 0.1667, 0.0692], ["Ga", 0.0, 0.5, 0.1111], ["Ga", 0.1667, 0.8333, 0.1111], ["Ga", 0.0, 0.0, 0.1111], ["Ga", 0.1667, 0.3333, 0.1111], ["Ga", 0.3333, 0.6667, 0.1111], ["Ga", 0.3333, 0.1667, 0.1111], ["Ga", 0.5, 0.5, 0.1111], ["Ga", 0.6667, 0.8333, 0.1111], ["Ga", 0.5, 0.0, 0.1111], ["Ga", 0.6667, 0.3333, 0.1111], ["Ga", 0.8333, 0.6667, 0.1111], ["Ga", 0.8333, 0.1667, 0.1111], ["N", 0.1667, 0.6667, 0.1248], ["N", 0.3333, 1.0, 0.1248], ["N", 0.1667, 0.1667, 0.1248], ["N", 0.3333, 0.5, 0.1248], ["N", 0.5, 0.8333, 0.1248], ["N", 0.5, 0.3333, 0.1248], ["N", 0.6667, 0.6667, 0.1248], ["N", 0.8333, 1.0, 0.1248], ["N", 0.6667, 0.1667, 0.1248], ["N", 0.8333, 0.5, 0.1248], ["N", 0.0, 0.8333, 0.1248], ["N", 1.0, 0.3333, 0.1248], ["Ga", 0.1667, 0.6667, 0.1666], ["Ga", 0.3333, 1.0, 0.1666], ["Ga", 0.1667, 0.1667, 0.1666], ["Ga", 0.3333, 0.5, 0.1666], ["Ga", 0.5, 0.8333, 0.1666], ["Ga", 0.5, 0.3333, 0.1666], ["Ga", 0.6667, 0.6667, 0.1666], ["Ga", 0.8333, 1.0, 0.1666], ["Ga", 0.6667, 0.1667, 0.1666], ["Ga", 0.8333, 0.5, 0.1666], ["Ga", 0.0, 0.8333, 0.1666], ["Ga", 1.0, 0.3333, 0.1666], ["N", 0.0, 0.5, 0.1803], ["N", 0.1667, 0.8333, 0.1803], ["N", 0.0, 0.0, 0.1803], ["N", 0.1667, 0.3333, 0.1803], ["N", 0.3333, 0.6667, 0.1803], ["N", 0.3333, 0.1667, 0.1803], ["N", 0.5, 0.5, 0.1803], ["N", 0.6667, 0.8333, 0.1803], ["N", 0.5, 0.0, 0.1803], ["N", 0.6667, 0.3333, 0.1803], ["N", 0.8333, 0.6667, 0.1803], ["N", 0.8333, 0.1667, 0.1803], ["Ga", 0.0, 0.5, 0.2221], ["Ga", 0.1667, 0.8333, 0.2221], ["Ga", 0.0, 0.0, 0.2221], ["Ga", 0.1667, 0.3333, 0.2221], ["Ga", 0.3333, 0.6667, 0.2221], ["Ga", 0.3333, 0.1667, 0.2221], ["Ga", 0.5, 0.5, 0.2221], ["Ga", 0.6667, 0.8333, 0.2221], ["Ga", 0.5, 0.0, 0.2221], ["Ga", 0.6667, 0.3333, 0.2221], ["Ga", 0.8333, 0.6667, 0.2221], ["Ga", 0.8333, 0.1667, 0.2221], ["N", 0.1667, 0.6667, 0.2358], ["N", 0.3333, 1.0, 0.2358], ["N", 0.1667, 0.1667, 0.2358], ["N", 0.3333, 0.5, 0.2358], ["N", 0.5, 0.8333, 0.2358], ["N", 0.5, 0.3333, 0.2358], ["N", 0.6667, 0.6667, 0.2358], ["N", 0.8333, 1.0, 0.2358], ["N", 0.6667, 0.1667, 0.2358], ["N", 0.8333, 0.5, 0.2358], ["N", 0.0, 0.8333, 0.2358], ["N", 1.0, 0.3333, 0.2358], ["H", 0.3333, 1.0, 0.2576], ["H", 0.1667, 0.1667, 0.2576], ["H", 0.3333, 0.5, 0.2576], ["H", 0.5, 0.8333, 0.2576], ["H", 0.6667, 0.6667, 0.2576], ["H", 0.6667, 0.1667, 0.2576], ["H", 0.8333, 0.5, 0.2576], ["H", 0.0, 0.8333, 0.2576], ["H", 1.0, 0.3333, 0.2576], ["B", 0.6702, 0.7302, 0.7227], ["La", 0.7845, 0.9849, 0.6735], ["O", 0.0368, 0.3973, 0.734], ["La", 0.8282, 0.4617, 0.8631], ["O", 0.1619, 0.963, 0.908], ["B", 0.1449, 0.372, 0.7266], ["O", 0.1251, 0.6391, 0.8493], ["O", 0.473, 0.2863, 0.8875], ["O", 0.4481, 0.4934, 0.9617], ["La", 0.4332, 0.3263, 0.7451], ["O", 0.7691, 0.9502, 0.8704], ["O", 0.5556, 0.2021, 0.7555], ["La", 0.5808, 0.4103, 0.9407], ["O", 0.6027, 0.4941, 0.857], ["O", 0.7562, 0.4363, 0.7027], ["O", 0.83, 0.6576, 0.6423], ["O", 0.6898, 0.8551, 0.7358], ["O", 0.1398, 0.2657, 0.8981], ["O", 0.9177, 0.7151, 0.8758], ["O", 0.5686, 0.6026, 0.7322], ["O", 0.3629, 0.1608, 0.958], ["La", 0.1974, 0.2058, 0.6705], ["O", 0.0001, 0.9913, 0.6427], ["O", 0.0016, 0.4525, 0.9605], ["La", 0.1463, 0.1025, 0.7986], ["O", 0.7503, 0.4232, 0.9072], ["La", 0.0743, 0.3621, 0.7843], ["O", 0.826, 0.3107, 0.7907], ["O", 0.3275, 0.7005, 0.9612], ["O", 0.1666, 0.3504, 0.6409], ["B", 0.8714, 0.4504, 0.7914], ["La", 0.2542, 0.7588, 0.8049], ["La", 0.0185, 0.8073, 0.6695], ["O", 0.4989, 0.7264, 0.6782], ["La", 0.3386, 0.5632, 0.9277], ["O", 0.6481, 0.8276, 0.9604], ["La", 0.5455, 0.7367, 0.7784], ["O", 0.6615, 0.3286, 0.6438], ["O", 0.0795, 0.8408, 0.7236], ["B", 0.5282, 0.4316, 0.881], ["O", 0.3869, 0.6988, 0.6339], ["B", 0.5089, 0.7459, 0.6497], ["O", 0.4733, 0.4766, 0.6392], ["B", 0.5293, 0.2009, 0.8779], ["O", 0.3166, 0.5782, 0.7942], ["O", 0.8251, 0.1614, 0.6416], ["B", 0.7726, 0.6141, 0.7867], ["O", 0.1538, 0.297, 0.8256], ["B", 0.2015, 0.9733, 0.7212], ["O", 0.5506, 0.7372, 0.8325], ["La", 0.9444, 0.7719, 0.9317], ["O", 0.7013, 0.1218, 0.7011], ["La", 0.7796, 0.7768, 0.8466], ["O", 0.3848, 0.2726, 0.7971], ["O", 0.1305, 0.8069, 0.9602], ["O", 0.2748, 0.9993, 0.6961], ["O", 0.7768, 0.4955, 0.7981], ["B", 0.5726, 0.8787, 0.9477], ["La", 0.1734, 0.1566, 0.9344], ["La", 0.5194, 0.1579, 0.6823], ["La", 0.9446, 0.5773, 0.7314], ["O", 0.4559, 0.9964, 0.6388], ["O", 0.3253, 0.1133, 0.6388], ["B", 0.0161, 0.3372, 0.9608], ["La", 0.5309, 0.8776, 0.8692], ["O", 0.6396, 0.8179, 0.637], ["La", 0.8661, 0.3697, 0.6675], ["O", 0.8993, 0.2031, 0.9615], ["O", 0.0173, 0.9741, 0.839], ["O", 0.4372, 0.3043, 0.6954], ["La", 0.9434, 0.9424, 0.741], ["O", 0.2368, 0.7444, 0.8938], ["O", 0.3086, 0.603, 0.8696], ["O", 0.6781, 0.2955, 0.9625], ["O", 0.5933, 0.2263, 0.852], ["O", 0.0092, 0.5479, 0.7856], ["O", 0.9902, 0.9728, 0.9583], ["O", 0.5177, 0.8388, 0.9205], ["La", 0.4879, 0.1323, 0.8053], ["O", 0.1479, 0.3492, 0.9615], ["La", 0.1493, 0.8826, 0.8626], ["O", 0.2055, 0.8604, 0.6364], ["La", 0.7542, 0.2257, 0.924], ["O", 0.035, 0.5196, 0.6372], ["O", 0.8583, 0.6935, 0.7655], ["La", 0.2256, 0.5698, 0.6689], ["O", 0.6773, 0.6399, 0.7995], ["O", 0.7816, 0.6166, 0.9618], ["O", 0.3809, 0.9072, 0.8406], ["O", 0.9903, 0.0528, 0.6988], ["B", 0.327, 0.9878, 0.638], ["La", 0.3321, 0.9149, 0.9339], ["O", 0.0535, 0.6155, 0.6897], ["La", 0.7035, 0.1148, 0.7508], ["O", 0.7741, 0.7513, 0.703], ["La", 0.3866, 0.4881, 0.834], ["O", 0.5192, 0.1, 0.8966], ["O", 0.2127, 0.3403, 0.7478], ["O", 0.5549, 0.9869, 0.9603], ["O", 0.2216, 0.0714, 0.7417], ["O", 0.2373, 0.9589, 0.8038], ["O", 0.875, 0.2936, 0.879], ["B", 0.2201, 0.6568, 0.8709], ["O", 0.9413, 0.1027, 0.7741], ["La", 0.9858, 0.1734, 0.8636], ["La", 0.6214, 0.5279, 0.6741], ["O", 0.5194, 0.9342, 0.7807], ["O", 0.1877, 0.3836, 0.6989], ["O", 0.4935, 0.5008, 0.9004]]}, "structure_after_r2scan": {"lattice_angstrom": [[9.567, 5.524, 0.0], [-9.567, 5.524, 0.0], [0.0, 0.0, 46.768]], "sites_fractional": [["Ga", 0.0038, 0.5019, 0.5996], ["Ga", 0.1681, 0.833, 0.5967], ["Ga", 0.0033, 0.0019, 0.6024], ["Ga", 0.1692, 0.3413, 0.6011], ["Ga", 0.3421, 0.6725, 0.5954], ["Ga", 0.335, 0.1688, 0.5983], ["Ga", 0.4976, 0.5001, 0.6], ["Ga", 0.6681, 0.8337, 0.5976], ["Ga", 0.5023, 0.0033, 0.5989], ["Ga", 0.6667, 0.3348, 0.6036], ["Ga", 0.832, 0.6657, 0.6024], ["Ga", 0.8352, 0.167, 0.6028], ["N", 0.171, 0.6686, 0.5852], ["N", 0.3353, 0.002, 0.5846], ["N", 0.1682, 0.1706, 0.5874], ["N", 0.3342, 0.5019, 0.5847], ["N", 0.5067, 0.8426, 0.5842], ["N", 0.5026, 0.3338, 0.5868], ["N", 0.6681, 0.6664, 0.5862], ["N", 0.8372, 0.002, 0.5874], ["N", 0.6695, 0.1701, 0.5878], ["N", 0.8333, 0.5002, 0.5877], ["N", 0.9995, 0.833, 0.5871], ["N", 0.9989, 0.332, 0.5866], ["Ga", 0.1664, 0.6662, 0.5436], ["Ga", 0.3341, 0.0006, 0.5435], ["Ga", 0.1664, 0.1673, 0.5451], ["Ga", 0.3331, 0.4988, 0.5438], ["Ga", 0.5015, 0.8355, 0.5432], ["Ga", 0.5014, 0.3337, 0.5449], ["Ga", 0.6672, 0.666, 0.5447], ["Ga", 0.8347, 0.0015, 0.5452], ["Ga", 0.668, 0.1682, 0.5455], ["Ga", 0.8326, 0.4999, 0.5456], ["Ga", 0.9985, 0.8331, 0.545], ["Ga", 0.9997, 0.3325, 0.5451], ["N", 0.0, 0.5, 0.5307], ["N", 0.1667, 0.8333, 0.5307], ["N", 0.0, 0.0, 0.5307], ["N", 0.1667, 0.3333, 0.5307], ["N", 0.3333, 0.6667, 0.5307], ["N", 0.3333, 0.1667, 0.5307], ["N", 0.5, 0.5, 0.5307], ["N", 0.6667, 0.8333, 0.5307], ["N", 0.5, 0.0, 0.5307], ["N", 0.6667, 0.3333, 0.5307], ["N", 0.8333, 0.6667, 0.5307], ["N", 0.8333, 0.1667, 0.5307], ["Ga", 0.0, 0.5, 0.4889], ["Ga", 0.1667, 0.8333, 0.4889], ["Ga", 0.0, 0.0, 0.4889], ["Ga", 0.1667, 0.3333, 0.4889], ["Ga", 0.3333, 0.6667, 0.4889], ["Ga", 0.3333, 0.1667, 0.4889], ["Ga", 0.5, 0.5, 0.4889], ["Ga", 0.6667, 0.8333, 0.4889], ["Ga", 0.5, 0.0, 0.4889], ["Ga", 0.6667, 0.3333, 0.4889], ["Ga", 0.8333, 0.6667, 0.4889], ["Ga", 0.8333, 0.1667, 0.4889], ["N", 0.1667, 0.6667, 0.4752], ["N", 0.3333, 1.0, 0.4752], ["N", 0.1667, 0.1667, 0.4752], ["N", 0.3333, 0.5, 0.4752], ["N", 0.5, 0.8333, 0.4752], ["N", 0.5, 0.3333, 0.4752], ["N", 0.6667, 0.6667, 0.4752], ["N", 0.8333, 1.0, 0.4752], ["N", 0.6667, 0.1667, 0.4752], ["N", 0.8333, 0.5, 0.4752], ["N", 0.0, 0.8333, 0.4752], ["N", 1.0, 0.3333, 0.4752], ["Ga", 0.1667, 0.6667, 0.4333], ["Ga", 0.3333, 1.0, 0.4333], ["Ga", 0.1667, 0.1667, 0.4333], ["Ga", 0.3333, 0.5, 0.4333], ["Ga", 0.5, 0.8333, 0.4333], ["Ga", 0.5, 0.3333, 0.4333], ["Ga", 0.6667, 0.6667, 0.4333], ["Ga", 0.8333, 1.0, 0.4333], ["Ga", 0.6667, 0.1667, 0.4333], ["Ga", 0.8333, 0.5, 0.4333], ["Ga", 0.0, 0.8333, 0.4333], ["Ga", 1.0, 0.3333, 0.4333], ["N", 0.0, 0.5, 0.4196], ["N", 0.1667, 0.8333, 0.4196], ["N", 0.0, 0.0, 0.4196], ["N", 0.1667, 0.3333, 0.4196], ["N", 0.3333, 0.6667, 0.4196], ["N", 0.3333, 0.1667, 0.4196], ["N", 0.5, 0.5, 0.4196], ["N", 0.6667, 0.8333, 0.4196], ["N", 0.5, 0.0, 0.4196], ["N", 0.6667, 0.3333, 0.4196], ["N", 0.8333, 0.6667, 0.4196], ["N", 0.8333, 0.1667, 0.4196], ["Ga", 0.0, 0.5, 0.3778], ["Ga", 0.1667, 0.8333, 0.3778], ["Ga", 0.0, 0.0, 0.3778], ["Ga", 0.1667, 0.3333, 0.3778], ["Ga", 0.3333, 0.6667, 0.3778], ["Ga", 0.3333, 0.1667, 0.3778], ["Ga", 0.5, 0.5, 0.3778], ["Ga", 0.6667, 0.8333, 0.3778], ["Ga", 0.5, 0.0, 0.3778], ["Ga", 0.6667, 0.3333, 0.3778], ["Ga", 0.8333, 0.6667, 0.3778], ["Ga", 0.8333, 0.1667, 0.3778], ["N", 0.1667, 0.6667, 0.3641], ["N", 0.3333, 1.0, 0.3641], ["N", 0.1667, 0.1667, 0.3641], ["N", 0.3333, 0.5, 0.3641], ["N", 0.5, 0.8333, 0.3641], ["N", 0.5, 0.3333, 0.3641], ["N", 0.6667, 0.6667, 0.3641], ["N", 0.8333, 1.0, 0.3641], ["N", 0.6667, 0.1667, 0.3641], ["N", 0.8333, 0.5, 0.3641], ["N", 0.0, 0.8333, 0.3641], ["N", 1.0, 0.3333, 0.3641], ["H", 0.3333, 1.0, 0.3423], ["H", 0.1667, 0.1667, 0.3423], ["H", 0.3333, 0.5, 0.3423], ["H", 0.5, 0.8333, 0.3423], ["H", 0.6667, 0.6667, 0.3423], ["H", 0.6667, 0.1667, 0.3423], ["H", 0.8333, 0.5, 0.3423], ["H", 0.0, 0.8333, 0.3423], ["H", 1.0, 0.3333, 0.3423], ["Ga", 0.9981, 0.4986, 0.0007], ["Ga", 0.1589, 0.8268, 0.9997], ["Ga", 0.9921, 0.9885, 0.9977], ["Ga", 0.169, 0.3355, 0.0037], ["Ga", 0.3293, 0.6694, 0.9995], ["Ga", 0.3392, 0.1654, 0.9978], ["Ga", 0.4906, 0.5028, 0.9997], ["Ga", 0.6615, 0.8302, 0.9991], ["Ga", 0.507, 0.9963, 0.001], ["Ga", 0.6683, 0.3289, 0.0004], ["Ga", 0.8225, 0.6589, 0.9998], ["Ga", 0.8363, 0.1645, 0.001], ["N", 0.1613, 0.6637, 0.0141], ["N", 0.3349, 0.9961, 0.0119], ["N", 0.166, 0.1618, 0.0114], ["N", 0.3296, 0.5037, 0.0151], ["N", 0.498, 0.8294, 0.0149], ["N", 0.5007, 0.3355, 0.0125], ["N", 0.6602, 0.6651, 0.0137], ["N", 0.8313, 0.9961, 0.0129], ["N", 0.6698, 0.164, 0.0143], ["N", 0.8323, 0.4971, 0.0138], ["N", 0.9927, 0.8265, 0.0137], ["N", 0.9988, 0.3322, 0.0154], ["Ga", 0.1662, 0.6663, 0.0555], ["Ga", 0.3336, 0.9993, 0.0546], ["Ga", 0.1664, 0.1647, 0.0546], ["Ga", 0.3338, 0.5017, 0.0562], ["Ga", 0.4999, 0.8325, 0.0558], ["Ga", 0.5, 0.334, 0.0547], ["Ga", 0.6658, 0.6668, 0.0552], ["Ga", 0.833, 0.999, 0.055], ["Ga", 0.6672, 0.1664, 0.0558], ["Ga", 0.8336, 0.5001, 0.0554], ["Ga", 0.9988, 0.8323, 0.0551], ["Ga", 0.9994, 0.3336, 0.0564], ["N", 0.0, 0.5, 0.0692], ["N", 0.1667, 0.8333, 0.0692], ["N", 0.0, 0.0, 0.0692], ["N", 0.1667, 0.3333, 0.0692], ["N", 0.3333, 0.6667, 0.0692], ["N", 0.3333, 0.1667, 0.0692], ["N", 0.5, 0.5, 0.0692], ["N", 0.6667, 0.8333, 0.0692], ["N", 0.5, 0.0, 0.0692], ["N", 0.6667, 0.3333, 0.0692], ["N", 0.8333, 0.6667, 0.0692], ["N", 0.8333, 0.1667, 0.0692], ["Ga", 0.0, 0.5, 0.1111], ["Ga", 0.1667, 0.8333, 0.1111], ["Ga", 0.0, 0.0, 0.1111], ["Ga", 0.1667, 0.3333, 0.1111], ["Ga", 0.3333, 0.6667, 0.1111], ["Ga", 0.3333, 0.1667, 0.1111], ["Ga", 0.5, 0.5, 0.1111], ["Ga", 0.6667, 0.8333, 0.1111], ["Ga", 0.5, 0.0, 0.1111], ["Ga", 0.6667, 0.3333, 0.1111], ["Ga", 0.8333, 0.6667, 0.1111], ["Ga", 0.8333, 0.1667, 0.1111], ["N", 0.1667, 0.6667, 0.1248], ["N", 0.3333, 1.0, 0.1248], ["N", 0.1667, 0.1667, 0.1248], ["N", 0.3333, 0.5, 0.1248], ["N", 0.5, 0.8333, 0.1248], ["N", 0.5, 0.3333, 0.1248], ["N", 0.6667, 0.6667, 0.1248], ["N", 0.8333, 1.0, 0.1248], ["N", 0.6667, 0.1667, 0.1248], ["N", 0.8333, 0.5, 0.1248], ["N", 0.0, 0.8333, 0.1248], ["N", 1.0, 0.3333, 0.1248], ["Ga", 0.1667, 0.6667, 0.1666], ["Ga", 0.3333, 1.0, 0.1666], ["Ga", 0.1667, 0.1667, 0.1666], ["Ga", 0.3333, 0.5, 0.1666], ["Ga", 0.5, 0.8333, 0.1666], ["Ga", 0.5, 0.3333, 0.1666], ["Ga", 0.6667, 0.6667, 0.1666], ["Ga", 0.8333, 1.0, 0.1666], ["Ga", 0.6667, 0.1667, 0.1666], ["Ga", 0.8333, 0.5, 0.1666], ["Ga", 0.0, 0.8333, 0.1666], ["Ga", 1.0, 0.3333, 0.1666], ["N", 0.0, 0.5, 0.1803], ["N", 0.1667, 0.8333, 0.1803], ["N", 0.0, 0.0, 0.1803], ["N", 0.1667, 0.3333, 0.1803], ["N", 0.3333, 0.6667, 0.1803], ["N", 0.3333, 0.1667, 0.1803], ["N", 0.5, 0.5, 0.1803], ["N", 0.6667, 0.8333, 0.1803], ["N", 0.5, 0.0, 0.1803], ["N", 0.6667, 0.3333, 0.1803], ["N", 0.8333, 0.6667, 0.1803], ["N", 0.8333, 0.1667, 0.1803], ["Ga", 0.0, 0.5, 0.2221], ["Ga", 0.1667, 0.8333, 0.2221], ["Ga", 0.0, 0.0, 0.2221], ["Ga", 0.1667, 0.3333, 0.2221], ["Ga", 0.3333, 0.6667, 0.2221], ["Ga", 0.3333, 0.1667, 0.2221], ["Ga", 0.5, 0.5, 0.2221], ["Ga", 0.6667, 0.8333, 0.2221], ["Ga", 0.5, 0.0, 0.2221], ["Ga", 0.6667, 0.3333, 0.2221], ["Ga", 0.8333, 0.6667, 0.2221], ["Ga", 0.8333, 0.1667, 0.2221], ["N", 0.1667, 0.6667, 0.2358], ["N", 0.3333, 1.0, 0.2358], ["N", 0.1667, 0.1667, 0.2358], ["N", 0.3333, 0.5, 0.2358], ["N", 0.5, 0.8333, 0.2358], ["N", 0.5, 0.3333, 0.2358], ["N", 0.6667, 0.6667, 0.2358], ["N", 0.8333, 1.0, 0.2358], ["N", 0.6667, 0.1667, 0.2358], ["N", 0.8333, 0.5, 0.2358], ["N", 0.0, 0.8333, 0.2358], ["N", 1.0, 0.3333, 0.2358], ["H", 0.3333, 1.0, 0.2576], ["H", 0.1667, 0.1667, 0.2576], ["H", 0.3333, 0.5, 0.2576], ["H", 0.5, 0.8333, 0.2576], ["H", 0.6667, 0.6667, 0.2576], ["H", 0.6667, 0.1667, 0.2576], ["H", 0.8333, 0.5, 0.2576], ["H", 0.0, 0.8333, 0.2576], ["H", 1.0, 0.3333, 0.2576], ["B", 0.6728, 0.7386, 0.7262], ["La", 0.7626, 0.9829, 0.6764], ["O", 0.9765, 0.3732, 0.735], ["La", 0.8391, 0.5018, 0.8619], ["O", 0.1691, 0.9885, 0.9088], ["B", 0.0921, 0.3685, 0.7237], ["O", 0.1195, 0.6657, 0.8493], ["O", 0.494, 0.3169, 0.8872], ["O", 0.4445, 0.4937, 0.9612], ["La", 0.4256, 0.3512, 0.7448], ["O", 0.7758, 0.0036, 0.8714], ["O", 0.5656, 0.2388, 0.7566], ["La", 0.579, 0.4242, 0.9387], ["O", 0.607, 0.5191, 0.855], ["O", 0.7469, 0.4372, 0.7018], ["O", 0.8327, 0.6701, 0.6421], ["O", 0.694, 0.8693, 0.7364], ["O", 0.144, 0.3057, 0.9037], ["O", 0.9191, 0.7447, 0.8766], ["O", 0.5719, 0.6174, 0.7385], ["O", 0.3533, 0.1638, 0.9582], ["La", 0.1853, 0.2102, 0.6706], ["O", 0.0121, 0.0015, 0.6416], ["O", 0.995, 0.4515, 0.9603], ["La", 0.1426, 0.1288, 0.8014], ["O", 0.7809, 0.4803, 0.9092], ["La", 0.088, 0.3982, 0.7836], ["O", 0.8486, 0.3693, 0.7937], ["O", 0.3252, 0.6981, 0.9615], ["O", 0.1784, 0.3625, 0.6399], ["B", 0.9036, 0.5097, 0.7931], ["La", 0.2621, 0.7905, 0.8055], ["La", 0.0197, 0.825, 0.6694], ["O", 0.4983, 0.7239, 0.678], ["La", 0.3211, 0.5616, 0.9266], ["O", 0.6381, 0.8313, 0.96], ["La", 0.5622, 0.7759, 0.7818], ["O", 0.664, 0.3335, 0.6436], ["O", 0.083, 0.8622, 0.7226], ["B", 0.5327, 0.4558, 0.8788], ["O", 0.3868, 0.7024, 0.6338], ["B", 0.5079, 0.7444, 0.6495], ["O", 0.4843, 0.4939, 0.6381], ["B", 0.5473, 0.229, 0.8779], ["O", 0.3276, 0.6117, 0.7956], ["O", 0.8244, 0.1597, 0.6424], ["B", 0.8149, 0.6791, 0.7895], ["O", 0.1548, 0.3328, 0.827], ["B", 0.1996, 0.9961, 0.7195], ["O", 0.5521, 0.7688, 0.836], ["La", 0.9514, 0.7566, 0.9305], ["O", 0.6916, 0.1308, 0.7014], ["La", 0.7847, 0.8183, 0.851], ["O", 0.3788, 0.2947, 0.795], ["O", 0.1384, 0.8134, 0.9607], ["O", 0.27, 0.0232, 0.6939], ["O", 0.8266, 0.5706, 0.8038], ["B", 0.5635, 0.8844, 0.948], ["La", 0.1571, 0.1578, 0.9367], ["La", 0.5173, 0.1831, 0.6817], ["La", 0.9322, 0.5926, 0.7303], ["O", 0.4575, 0.0048, 0.6392], ["O", 0.3257, 0.1205, 0.6386], ["B", 0.0158, 0.3394, 0.9618], ["La", 0.5384, 0.9227, 0.8712], ["O", 0.6398, 0.8207, 0.6372], ["La", 0.87, 0.3674, 0.6701], ["O", 0.9005, 0.2049, 0.9614], ["O", 0.0227, 0.0137, 0.8433], ["O", 0.4293, 0.3281, 0.6951], ["La", 0.9485, 0.9642, 0.7419], ["O", 0.2057, 0.7568, 0.8962], ["O", 0.2949, 0.6278, 0.8726], ["O", 0.671, 0.3071, 0.9618], ["O", 0.6006, 0.2443, 0.8514], ["O", 0.0368, 0.5952, 0.7824], ["O", 0.9827, 0.9643, 0.9586], ["O", 0.5104, 0.8524, 0.9203], ["La", 0.4869, 0.1601, 0.805], ["O", 0.1485, 0.3574, 0.9637], ["La", 0.1526, 0.9136, 0.8632], ["O", 0.2069, 0.8666, 0.6369], ["La", 0.7841, 0.2763, 0.9241], ["O", 0.0309, 0.52, 0.638], ["O", 0.8772, 0.7285, 0.7642], ["La", 0.2224, 0.5786, 0.6686], ["O", 0.7373, 0.7272, 0.8026], ["O", 0.7811, 0.6245, 0.9617], ["O", 0.3747, 0.9343, 0.8438], ["O", 0.9762, 0.0483, 0.6971], ["B", 0.3282, 0.995, 0.6385], ["La", 0.3358, 0.9404, 0.9345], ["O", 0.0564, 0.6238, 0.6914], ["La", 0.7184, 0.1631, 0.7503], ["O", 0.7698, 0.7488, 0.7059], ["La", 0.3828, 0.5286, 0.8391], ["O", 0.5452, 0.1381, 0.8983], ["O", 0.1954, 0.3768, 0.7417], ["O", 0.5453, 0.9899, 0.9615], ["O", 0.2196, 0.0969, 0.7395], ["O", 0.2371, 0.9871, 0.805], ["O", 0.8913, 0.3411, 0.8792], ["B", 0.2046, 0.6799, 0.8728], ["O", 0.9563, 0.1343, 0.775], ["La", 0.9971, 0.216, 0.8661], ["La", 0.6267, 0.544, 0.6733], ["O", 0.5257, 0.9659, 0.7829], ["O", 0.1058, 0.3648, 0.6947], ["O", 0.4817, 0.5182, 0.8963]]}, "definitions": "The barrier for holes is the channel's valence edge less the insulator's, and that for electrons is the insulator's conduction edge less the channel's. By our own rule, the glass's valence edge passes over one filled level for every 20 anions, which in oxides usually puts it 0.2 to 0.7 eV under the highest, and with nitrogen can put it further. Its conduction edge passes over up to as many empty levels that are spread over fewer than ten atoms.", "run_times": ["r²SCAN and HSE06 on the channel's crystal (4 atoms): 11 s on 16 vCPUs (Intel Xeon).", "melt, quench and vibrations of the glass with PET-MAD, 6 runs (100 atoms): 1,218 to 2,133 s each on 4 vCPUs (AMD EPYC, Intel Xeon).", "r²SCAN relaxation of the glass in the DFT code, 6 runs (100 atoms): 133 to 934 s each on 16 vCPUs (AMD EPYC, Intel Xeon).", "levels of the glass in the DFT code, once with HSE06 and twice with dielectric-dependent PBE0, 6 runs (100 atoms): 219 to 405 s each on 16 vCPUs (AMD EPYC, Intel Xeon).", "melt and quench of the insulator on the channel with PET-MAD, 10 runs (277 atoms): 961 to 1,580 s each on 16 vCPUs (AMD EPYC, Intel Xeon).", "r²SCAN relaxation of the stack in the DFT code, 10 runs (367 atoms): 563 to 1,688 s each on 16 vCPUs (Intel Xeon)."]}